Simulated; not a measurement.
{"formula": "Li2CaGeBr6", "space_group": "C2/c", "property": "relaxed structure and formation energy", "method": {"name": "r²SCAN+rVV10", "program": "dft"}, "notes": ["A learned potential took the relaxation's first steps, and DFT finished it. No distortion of lower symmetry was looked for, except any that an order of spins or orbitals brings, so the crystal may be unstable against one.", "The hull is built from a list of measured and predicted phases of these elements, in the same method. Most of those were relaxed by a learned potential and then loosely by DFT, which in a few left the potential's cell as it was.", "A label such as Br1 counts that element's sites, in the structure's order.", "The formation energy is relative to bcc Li, fcc Ca, diamond Ge and solid Br₂.", "Our list of phases has no other structure of this formula, so none was compared.", "The gap of a halide in r²SCAN+rVV10 is typically 25 to 35% too narrow, by our tests."], "structure": {"cell": {"a": 12.943, "b": 12.384, "c": 7.241, "beta": 100.06}, "sites": [["Li", "8f", 0.1735, 0.0888, 0.3179], ["Ca", "4e", 0, 0.4078, 0.25], ["Ge", "4e", 0, 0.775, 0.25], ["Br", "8f", 0.1233, 0.2468, 0.1097], ["Br", "8f", 0.1248, 0.4196, 0.6203], ["Br", "8f", 0.1254, 0.084, 0.6398]], "relaxed_in": "r²SCAN+rVV10", "before_relaxation": {"source": "a calculated one from the Alexandria database", "space_group": "C2/c", "cell": {"a": 13.26, "b": 12.587, "c": 7.352, "beta": 99.63}, "sites": [["Li", "8f", 0.1757, 0.0884, 0.3158], ["Ca", "4e", 0, 0.4073, 0.25], ["Ge", "4e", 0, 0.7767, 0.25], ["Br", "8f", 0.1194, 0.2458, 0.1079], ["Br", "8f", 0.1219, 0.4184, 0.6193], ["Br", "8f", 0.1264, 0.0838, 0.6385]]}}, "values": {"formation_energy_eV_per_atom": -1.525, "energy_above_hull_meV_per_atom": 28, "cohesive_energy_eV_per_atom": 3.37, "band_gap_eV": 3.89, "gap_is_direct": false, "least_direct_gap_eV": 3.92, "density_g_per_cm3": 3.52, "volume_Å3_per_atom": 28.57, "magnetic_order": "none", "dimensions_of_bonding": 3, "is_polar": false, "nearest_neighbours_Å": {"Li–Br": 2.49, "Ge–Br": 2.6, "Ca–Br": 2.85}, "neighbours": {"Li": "4 Br (1 at 2.49, 2 at 2.52 and 1 at 2.57 Å) [LiBr₄ tetrahedron, angles 102 to 120°]", "Ca": "6 Br (2 at 2.85, 2 at 2.88 and 2 at 2.93 Å) [CaBr₆ octahedron, angles 85 to 96°]", "Ge": "6 Br (2 at 2.60, 2 at 2.82 and 2 at 3.14 Å)", "Br1": "1 Li at 2.49 Å, 1 Ge at 2.82 Å and 1 Ca at 2.85 Å", "Br2": "1 Li at 2.57 Å, 2 Ca at 2.88 and 2.93 Å and 1 Ge at 3.14 Å", "Br3": "2 Li at 2.52 Å and 1 Ge at 2.60 Å"}, "lowest_mixture_of_other_formulas": [{"formula": "LiBr", "space_group": "Fm-3m", "share_of_atoms": 0.4, "formation_energy_eV_per_atom": -1.736, "structure_is_from": "the Materials Project"}, {"formula": "GeBr2", "space_group": "P2_1/c", "share_of_atoms": 0.3, "formation_energy_eV_per_atom": -0.563, "structure_is_from": "the Materials Project"}, {"formula": "CaBr2", "space_group": "R-3m", "share_of_atoms": 0.3, "formation_energy_eV_per_atom": -2.298, "structure_is_from": "Alexandria"}], "energy_above_that_mixture_meV_per_atom": 28}, "notes_on_the_results": {"notes": ["Through its 4 Br, Li shares corners with 2 Li (Li–Br–Li 115°), 3 Ca and 4 Ge. Through its 6 Br, Ca shares edges with 2 Ca and 3 Ge, and corners with 6 Li. Through its 6 Br, Ge shares edges with 3 Ca, and corners with 8 Li.", "The CaBr₂ in the mixture lies 7 meV per atom below a measured form, which is in space group Pnnm (COD 4031227).", "No moments survive from a start with parallel spins.", "The band gap is indirect, from a point near k = (0.7, 0.01, −0.19) to the zone-boundary point k = (0.5, 0.5, −0.5). The least direct gap lies at a point near k = (0.75, 0, −0.23). Here k is in the reciprocal axes of the conventional cell."], "on_the_method": {"known_error": "On compounds with a large volume per atom in our tests, it missed measured formation enthalpies by 0.06 eV per atom and volumes by 1.7% on average. Its competing phases and elements may have used any of our builds. Put on one zero, their energies agreed within 0.13 meV per atom in nine of ten, but about one magnetic run in fifty ended in another state."}}, "run_times": {"relaxation_and_ground_state": ["The learned potential PET-MAD, first guess at the structure, which DFT may not use (20 atoms): 11 s on 4 vCPUs (AMD EPYC).", "r²SCAN+rVV10 single point, 2 runs (20 atoms): 5 s (75 k-points) and 10 s (24 k-points, spin-polarised) on 16 vCPUs.", "r²SCAN+rVV10 relaxation (20 atoms, 24 k-points, 7 steps): 23 s on 16 vCPUs (Intel Xeon).", "r²SCAN+rVV10 single point with band energies, 3 runs (20 atoms, 24 k-points): from 8 s (bands at 57 k-points) to 26 s (bands at 36 k-points) on 16 vCPUs, summing to 55 s.", "Together these used 26 vCPU-minutes."]}}